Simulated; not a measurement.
{"defect": "a dangling bond on Si, backed by three Si", "passivant": "Br", "place": "0.6 Å into the Si from interface 1, the upper (001) face of Si under HfO₂", "stack": "HfO₂ on Si(001)", "series": ["one dangling bond's passivants (at H111, a dangling bond on Si, backed by three Si) in a stack of HfO₂ on Si(001), by the passivant", "Br on the dangling bonds in a stack of HfO₂ on Si(001)"], "model": "The clean cell has 237 atoms and is 10.9 × 10.9 Å in the plane. It repeats 17 Å of Si and 14 Å of amorphous HfO₂, with no vacuum. The cell is a periodic stack of 17 Å of Si(001), at its own r²SCAN lattice in the plane, and 14 Å of amorphous HfO₂, of about 10.0 g/cm³. The channel's two faces have 24 Si–O and 4 Si–H bonds, and 2 Si–Si between their own atoms. The film has just enough oxygen to close every shell. The learned potentials NEP89 and PET-MAD melted the film and cooled it over about 160 ps, with restraints that kept the faces' chosen bonds, the layers and a small dipole, and kept it from crystallising. It was chosen from several such quenches for a clean gap and a weak field in the channel, in r²SCAN. r²SCAN made and undid 24 defects in it, to let it settle, and relaxed its atoms and its period. A real interface has many local structures, and this is only one model.", "method": "Plane-wave PAW DFT in our DFT code, with waves that fade out about a cutoff of 510 eV and end at 561, the one k-point (¼, ¼, ¼) and 0.01 eV of Gaussian smearing. The meta-GGA r²SCAN and the screened hybrid HSE06 each relaxed all the atoms, at a fixed lattice. The learned potential PET-MAD, which knows no charge, relaxed 12 starts of the bare defect and 40 with the passivant, and proposed their forms. Rough neutral single points, and then the relaxed states' orbitals, suggested which charges could be stable with the Fermi level between about -1.6 and 2.7 eV on HSE06's scale below. No charge past ±4 was tried, nor past ±2 in a cell that differs from the clean one only by an O atom or an added H. r²SCAN relaxed the likeliest forms, and any that were built by rule, with the charge +1, 0 or −1 when bare and 0 with the passivant. In each charge that the passivated one held, it also relaxed any new form among the lowest two that another learned potential found from those forms and 32 or more distortions. For the passivated defect that search had two rounds, whose starts and forms are counted together, repeats included. The second had more and other distortions, and handed up to twice as many forms to r²SCAN. HSE06 relaxed the lowest of them, and further starts. Each charge's lowest state was then solved again with a free spin and a search for lower electronic states. A charge counts only if it stays at the defect, and its periodic images are removed by this study's own solution of Komsa and Pasquarello's model for layered dielectrics. The single points are only of the charges that HSE06 holds. So small a cell can't show a shallow level. A layer's band edges are calculated apart, in the same functional on a k-mesh, and lined up by the potential at its inner atoms. They are the bulk material's, and lack a thin layer's confinement, though a monolayer's are those of the lone sheet. A crystal's have r²SCAN's shift from spin–orbit coupling, which nothing else has, and a glass's lie in the tails of its bands. No energy has vibrations or temperature.", "known_errors": "Against 10 measured activation energies of H₂'s reaction with dangling bonds and of the H's loss, with zero-point terms, HSE06 was 0.35 eV off on average (16% of their size). That missed our marks, but beat predicting no change between like cases. The others' mean misses were: HISS 0.36 eV (17%), r²SCAN 0.39 eV (18%). At the Si and Ge of a channel, its barriers counted from H₂ in the gas were on average 0.33 eV too low (21%), and its energies to free an H atom 0.48 eV too high (18%). Some of the measured barriers count from H₂ dissolved in the oxide, which could move that first error by 0.1 eV (6%) either way. Those are all in Si, SiGe, SiC or SiO₂, and no other material's, passivant's or step's energy was checked. r²SCAN's anharmonic X–H stretches were on average 2.6% from 12 measured ones, some of them on free surfaces. That failed our check, as it did no better between like cases than predicting no change. Against 10 measured levels of dangling bonds at Si and SiC under SiO₂, HSE06 was 0.58 eV off on average (28% of the gap). That failed our check, as it did no better between like cases than predicting no change. On Si its +1/0 levels were on average 0.31 eV too low (28%), and its 0/−1 levels 0.13 eV too high (12%). On SiC those of a C adatom over a second-layer C, which may not be the measured centre, were 2.01 eV too high (62%). Against 46 measured levels of main-group defects in bulk crystals, placed in the middle of such stacks' channels, HSE06 gave a value for 43, and was 0.13 eV off on average (7% of the gap). That missed our marks, but beat predicting no change between like cases. Against 24 measured levels of transition metals placed likewise, HSE06 was 0.18 eV off on average (13% of the gap). That passed our check. Against 9 measured levels in insulators, which are less surely assigned, HSE06 gave a value for 7, and was 0.54 eV off on average (8% of the insulator's calculated gap), mostly too low. That missed our marks, but beat predicting no change between like cases. Against 36 measured valence offsets at insulators, HSE06 was 0.73 eV off on average (36% of their size), mostly too low. That missed our marks, but beat predicting no change between like cases. HSE06's isotropic hyperfine couplings were a median of 22% from 9 measured ones. That missed our marks, but beat predicting no change between like cases. This stack's HSE06 barrier for holes from Si into amorphous HfO₂, as a mean over its interfaces, is 0.20 eV (8%) under the median of 6 laboratories' measurements, which span 0.6 eV. This stack's HSE06 barrier for electrons from the valence edge of Si into amorphous HfO₂, as a mean over its interfaces, is 0.07 eV (2%) under one laboratory's measurement. A 4×4 k-mesh moved r²SCAN's formation energies of seven defects by up to 0.03 eV (about 1%) in a stack on Si that is 12 Å wide, and a Si vacancy's by 0.18 eV (about 5%) in one of 11 Å. The search for forms had one round unless the method says two, and it can miss a lower one, above all in a glass. After one round, a harder search put some charge over 0.1 eV lower in r²SCAN in 18 of 70 random defects, by 0.55 eV on average (19% of those formation energies) and up to 1.3. After two, a third round did so in 8 of 50 others, by 0.47 eV on average (23% of those formation energies) and up to 1.0. A state with fewer than two unpaired electrons had our DFT code's light search for lower electronic states, and its standard one lowered none of 180 such states. In 139 defects, VASP's r²SCAN levels on the same structures differed by 0.02 eV on average (0.8% of the first layer's HSE06 gap). In 73 cases drawn at random, a wider search from another seed found a passivated form over 0.1 eV lower in r²SCAN for 21, by up to 3.44 eV (74% of its binding energy). In 69 cases, VASP's r²SCAN binding energy on the same structures differed by 0.03 eV on average (0.5%).", "notes": ["The stack was built round an H atom at this site, so a larger passivant may have less room than one that was there as the insulator grew.", "In each charge the search preferred forms in which the passivant stays as a cap on that atom. One with other bonds can be lower.", "Bare: In r²SCAN charge +1 lies 0.39 eV lower, by its relaxation alone, once the defect has moved to a site nearby, which isn't counted here.", "With the passivant: No other charge was run, as no form had an orbital at the defect that could take one in that range. This cell can't show a shallow level.", "With the passivant: The defect may have further levels in its own layer's wider gap, since a charge whose orbital lies in the bands of Si can't be kept on it here."], "conventions": "Edges, levels and orbitals count from each functional's own valence edge of Si, where that layer comes nearest to the bare defect. A built-in field makes that edge vary with depth, which moves any energy that changes the charge. A binding energy is what it takes to remove the passivant, and a reaction energy is negative where passivation gives energy off. An energy at an edge or at mid-gap has the Fermi level there in Si, and each defect in its lowest held charge. Atoms keep their numbers in the clean stack, added ones follow those, and z runs across the layers. Each near atom is at its periodic image nearest the defect, so a bond may cross the cell's edge. An IAO charge is an atom's charge in our DFT code's intrinsic atomic orbitals.", "band_edges_eV": {"HSE06": {"Si": {"valence": 0.0, "conduction": 1.13}, "amorphous HfO₂": {"valence": -2.18, "conduction": 3.38}}, "HISS": {"Si": {"valence": 0.0, "conduction": 1.41}, "amorphous HfO₂": {"valence": -2.5, "conduction": 3.86}}, "TASK": {"Si": {"valence": 0.0, "conduction": 1.0}, "amorphous HfO₂": {"valence": -1.91, "conduction": 3.41}}, "r²SCAN": {"Si": {"valence": 0.0, "conduction": 0.76}, "amorphous HfO₂": {"valence": -1.67, "conduction": 2.78}}, "G₀W₀ from HSE06, in the bulk crystal, on HSE06's scale, with no like correction to the defect's levels": {"known_error": "G₀W₀'s edges aren't shown to be better than the hybrids'. It has no vertex terms or vibrations, its gap of Si is 1.41 eV, or 26% over the 1.12 measured at room temperature, and a start from r²SCAN made seven crystals' gaps 6 to 15% narrower.", "Si": {"valence": -0.55, "conduction": 0.86}}}, "binding_energy_eV": {"against a free Br atom": {"with both in charge 0": {"HSE06": 2.18, "HISS": 2.23, "r²SCAN": 2.35}, "at the valence edge": {"HSE06": 2.12, "HISS": 2.06, "r²SCAN": 2.35}, "at mid-gap": {"HSE06": 2.18, "HISS": 2.23, "r²SCAN": 2.35}, "at the conduction edge": {"HSE06": 1.9, "HISS": 2.01, "r²SCAN": 2.22}}}, "reaction_energy_at_mid-gap_eV": {"exchanging atoms with Br₂ molecules": {"HSE06": -1.04, "HISS": -1.17, "r²SCAN": -1.2}, "from HBr, giving off 1/2 H₂": {"HSE06": -0.49, "HISS": -0.6, "r²SCAN": -0.67}}, "effect on the gap of Si": {"bare, it has a deep level in the gap; with the passivant, it is neutral across the gap": ["HSE06", "HISS", "r²SCAN"]}, "lowest_held_charges_as_the_Fermi_level_rises_through_that_gap": {"bare": {"HSE06": ["+1", "0", "−1"], "HISS": ["+1", "0", "−1"], "TASK": ["0", "−1"], "r²SCAN": ["0", "−1"]}, "passivated": {"HSE06": ["0"], "HISS": ["0"], "r²SCAN": ["0"]}}, "charge_transition_levels_eV": {"bare": {"+1/0": {"HSE06": 0.05, "HISS": 0.17, "TASK": -0.21, "r²SCAN": -0.2}, "0/−1": {"HSE06": 0.85, "HISS": 1.19, "TASK": 0.73, "r²SCAN": 0.62}}, "passivated": "No deep level was found."}, "agreement_of_the_functionals": {"spread_of_the_binding_energy_at_mid-gap": "0.17 eV, or 8% of HSE06's binding energy", "all_give_the_reaction_with_the_elements_one_sign": true, "all_give_one_effect_on_the_gap": true}, "bare_at_mid-gap_in_HSE06": [{"charge": "0", "net_spin_moment_mu_B": 1, "atoms": [{"atom": "Si100", "bonds_angstrom": {"Si91": 2.335, "Si92": 2.346, "Si99": 2.398}, "bond_angles_degrees": [109.0, 109.1, 112.7], "iao_charge": -0.06, "iao_charge_in_the_clean_stack": 0.05}], "largest_move_of_a_host_atom_angstrom": {"within 5 Å": 0.07, "beyond": 0.04}, "hirshfeld_spins": {"Si100": 0.55}, "hyperfine_couplings_MHz": [{"atom": "Si100", "isotope": "Si-29", "isotropic": -261.6, "principal_values": [-398.8, -193.5, -192.5]}, {"atom": "Si83", "isotope": "Si-29", "isotropic": -50.0, "principal_values": [-55.9, -47.8, -46.2]}, {"atom": "Si84", "isotope": "Si-29", "isotropic": -47.3, "principal_values": [-51.9, -46.0, -44.1]}, {"atom": "Si99", "isotope": "Si-29", "isotropic": -8.1, "principal_values": [-16.4, -4.9, -3.0]}], "localised_orbitals": [{"eV": -0.22, "spin": "up", "filling": 1.0, "share_on_the_near_atoms": 0.42, "largest_shares": {"Si100": 0.2, "Si83": 0.03}}, {"eV": 1.2, "spin": "down", "filling": 0.0, "share_on_the_near_atoms": 0.69, "largest_shares": {"Si100": 0.35, "Si99": 0.05}}], "included_correction_for_periodic_images_eV": 0.0}], "passivated_in_HSE06": [{"charge": "0", "net_spin_moment_mu_B": 0, "atoms": [{"atom": "Br238", "bonds_angstrom": {"Si100": 2.249}, "iao_charge": -0.14}, {"atom": "Si100", "bonds_angstrom": {"Br238": 2.249, "Si91": 2.358, "Si92": 2.372, "Si99": 2.404}, "bond_angles_degrees": [84.7, 105.3, 111.6, 113.1, 114.3, 125.5], "iao_charge": 0.15, "iao_charge_in_the_clean_stack": 0.05}], "new_bonds_angstrom": {"Si100–Br238": 2.25}, "largest_move_of_a_host_atom_angstrom": {"within 5 Å": 0.46, "beyond": 0.12}, "included_correction_for_periodic_images_eV": 0.0, "near_atoms_angstrom": {"Si100": [0.26, -0.13, -1.09], "Br238": [-0.26, 0.13, 1.09], "Si99": [-1.38, -1.88, -1.04], "Si91": [-0.46, 1.85, -2.14], "O110": [-1.83, -2.4, 0.42], "Si92": [2.36, -0.85, -1.92], "O192": [2.44, 0.46, 2.06], "O164": [0.17, 2.91, 2.08], "Si96": [-3.04, -0.77, -2.24], "O157": [-2.35, 1.32, 2.86], "Hf224": [2.17, 2.56, 2.2], "Si83": [-1.78, 0.62, -3.64], "O210": [0.0, 0.23, 4.11], "Hf182": [1.81, -0.82, 3.61], "Si89": [-0.23, -3.54, -2.16], "Hf146": [-2.32, -2.61, 2.35], "O144": [0.95, -2.88, 2.95], "Si84": [1.08, -2.13, -3.5], "Hf168": [-0.67, 2.16, 3.99]}}], "higher_forms_with_the_passivant": {"charge 0": {"HSE06": [{"eV_higher": 0.11, "net_spin_moment_mu_B": 0, "new_bonds_angstrom": {"Si100–Br238": 2.28}, "broken_bonds_angstrom": {"O164–Hf168": 3.75}}], "r²SCAN": [{"eV_higher": 0.11, "net_spin_moment_mu_B": 0, "new_bonds_angstrom": {"Si100–Br238": 2.29}, "broken_bonds_angstrom": {"O164–Hf168": 3.77}}]}}, "run_times": ["r²SCAN relaxation in our DFT code, 11 runs (236 to 237 atoms): 114 to 410 s each on 16 vCPUs (AMD EPYC).", "search of the defect's forms with the learned potential PET-MAD, 3 runs (236 to 237 atoms): 147 to 315 s each on 16 vCPUs (AMD EPYC).", "r²SCAN single point with a search for lower states in our DFT code, 4 runs (236 to 237 atoms): 243 to 712 s each on 16 vCPUs (AMD EPYC).", "r²SCAN rough single points on the proposed forms in our DFT code, 3 runs (236 to 237 atoms): 102 to 233 s each on 16 vCPUs (AMD EPYC, AMD EPYC 9755, Intel Xeon).", "HSE06 relaxation in our DFT code (237 atoms): 712 s on 16 vCPUs (AMD EPYC).", "HSE06 single point with a search for lower states in our DFT code (237 atoms): 1,194 s on 32 vCPUs (AMD EPYC).", "HSE06 relaxation in our DFT code, 3 runs (236 atoms): 21 to 43 s each on one H200.", "HSE06 single point with a search for lower states in our DFT code, 3 runs (236 atoms): 56 to 67 s each on one H200.", "HISS single point with a search for lower states in our DFT code, 3 runs (236 atoms): 71 to 94 s each on one H200.", "HISS single point with a search for lower states in our DFT code (237 atoms): 1,365 s on 32 vCPUs (AMD EPYC).", "TASK single point with a search for lower states in our DFT code, 4 runs (236 to 237 atoms): 240 to 471 s each on 16 vCPUs (AMD EPYC).", "r²SCAN relaxation in our DFT code, 4 runs (237 atoms): 13 to 28 s each on one H100.", "relaxations with a learned potential, and not DFT, 2 runs (237 atoms): 10 s each on one shared H100.", "r²SCAN single point with a search for lower states in our DFT code (237 atoms): 23 s on one H100.", "HSE06 relaxation in our DFT code, 2 runs (237 atoms): 22 to 23 s each on one H100.", "HSE06 single point with a search for lower states in our DFT code (237 atoms): 62 s on one H100.", "HISS single point with a search for lower states in our DFT code (237 atoms): 87 s on one H100."]}